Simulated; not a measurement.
{"formula": "Cu2HgGeTe2S2", "space_group": "Fmm2", "property": "lattice thermal conductivity", "of": {"temperature_K": 600}, "method": {"name": "the phonons' Boltzmann equation with three-phonon, four-phonon and isotope scattering but none by electrons, and wave-like tunnelling between branches, on forces from r²SCAN", "program": "The DFT code, phono3py 4.13 and FourPhonon 1.3, with our own scripts for the force constants", "known_error": "In our tests near 300 K, some in PBEsol, crystals that were too anharmonic for this method or had imaginary modes came out at 0.3 to 4 times the measured value."}, "notes": ["Te and S are ordered here on sites with like surroundings, over which a real sample may mix them at random. The conductivity is the ordered model's. Scattering by disorder is left out, so the disordered alloy's may be several times lower, above all where it mixes unlike masses.", "In r²SCAN the crystal has no gap, or one of under 0.1 eV. Heat that electrons carry, which is most of a good metal's, is left out, and so is their scattering of phonons. In our test, InAs, InSb and black phosphorus, whose calculated gaps are under 0.1 eV, came within 13% of their measured conductivities. Cu, TiC and θ-TaN came within 15% of the lattice's part in published calculations that have that scattering, but W was 4 times as high. Al was about 2 to 3.5 times as high as published even without it. TiN, HfN, TaC and NbC, which were checked for their high values, were 4 to 9 times as high as published lattice parts.", "The supercells' electrons are smeared by 0.2 eV, which weakens any anomaly that comes from the Fermi surface.", "Wavevectors q are in the reciprocal axes of the conventional cell.", "The values leave out spin–orbit coupling.", "The remaining notes are on the crystal's structure and ground state.", "r²SCAN puts Cu's and Ag's filled d levels too high, so such a compound's gap is typically 0.6 to 1.1 eV too narrow, and can close."], "caution": "Some of these results are doubtful; see the notes after them.", "values": {"conductivity_W_per_m_K": null}, "structure": {"cell": {"a": 8.285, "b": 8.332, "c": 11.199}, "sites": [["Cu", "8b", 0.25, 0.25, 0], ["Hg", "4a", 0, 0, 0.2197], ["Ge", "4a", 0, 0, 0.7109], ["Te", "8c", 0, 0.2322, 0.8642], ["S", "8d", 0.2231, 0, 0.5901]], "relaxed_in": "r²SCAN", "starting_structure": "a calculated one from the Open Quantum Materials Database"}, "ground_state": {"method": "r²SCAN", "program": "dft", "energy_above_hull_meV_per_atom": 81, "magnetic_order": "none"}, "notes_on_the_results": {"notes": ["The conductivity isn't settled, since in displacements as large as thermal motion's at 600 K the cubic forces are 33.2% of the harmonic ones, and we trust force constants of the lattice at rest only up to 30%. The fitted force constants give no imaginary phonon.", "Its phonons' widths are on average 23.7% of their frequencies, counting none as over 100%, where we trust this perturbation theory only up to 8%. Without four-phonon scattering, whose calculated rates are unsure once they are so high, the mean width would be 11.4%. The solution itself came to 0.32 W/(m K), as a mean over directions. That and the figures below may be far off, and count as no values. In our tests, crystals that were too anharmonic mostly came out at 0.4 to 0.9 times their measured conductivities, but CuI at 4 times. The force constants were fitted to the forces in 178 randomly displaced supercells, without the long-range forces of Born charges, which need a gap.", "By direction, the solution came to 0.33 W/(m K) along a, 0.34 along b and 0.27 along c.", "The heat capacity is 1.69 MJ/(m³ K). In displacements as large as classical thermal motion's, the cubic forces are 33% of the harmonic ones. The strongest bonds set that figure, which says little of a loosely held atom. Over all the modes, most of which carry little heat, the phonons' widths are on average 23.7% of their frequencies, and would be 11.4% without four-phonon scattering. Four-phonon collisions make 44% of the scattering of those that carry the heat.", "Half of the heat is carried by phonons below 61 cm⁻¹, and nine tenths below 105, in a spectrum that reaches 330 and whose widest gap runs from 271 to 308. Half is carried by free paths of over 1.1 nm, in modes that hold 3.5% of the heat capacity. Half is carried by phonons that are faster than 1.3 km/s, and half by those that live longer than 1.0 ps. These medians follow whichever modes still carry the heat, so more scattering can raise them.", "By frequency, in steps of 20 cm⁻¹ from zero, the shares of the heat are 12, 17, 19, 27, 10, 7 and 2%, with 5% above 140. By branch, counted from the lowest at each wavevector, the first 6 carry 8, 12, 7, 12, 7 and 8%, and the other 18 together 46%.", "These are the 8 modes with the largest shares of the heat on this mesh of 1,620 wavevectors, each with its number of equivalent wavevectors, its frequency, speed and lifetime, and their joint share: branch 1 at q = (1/9, 0, 0), ×2, 7 cm⁻¹, 1.5 km/s, 48 ps, 3.3%; branch 1 at q = (0, 1/9, 0), ×2, 6 cm⁻¹, 1.4 km/s, 27 ps, 1.8%; branch 1 at q = (2/9, 0, 0), ×2, 13 cm⁻¹, 1.4 km/s, 26 ps, 1.3%; branch 4 at q = (0, 1/9, 1/5), ×4, 27 cm⁻¹, 3.0 km/s, 2.0 ps, 1.3%; branch 7 at q = (1/9, 1/3, 1/5), ×8, 67 cm⁻¹, 2.8 km/s, 1.7 ps, 1.2%; branch 7 at q = (1/9, 2/9, 2/5), ×8, 67 cm⁻¹, 2.9 km/s, 1.5 ps, 1.1%; branch 2 at q = (0, 0, 1/5), ×2, 13 cm⁻¹, 2.0 km/s, 4.5 ps, 0.9%; branch 7 at q = (1/9, 1/3, 2/5), ×8, 76 cm⁻¹, 2.5 km/s, 1.4 ps, 0.8%. The modes nearest Γ also stand for the longer waves that the mesh misses, so their shares, and those of the lowest frequencies, depend on the mesh. The four-phonon rates are sampled at random, so the lifetime and share of a mode that is scattered mostly that way can be far off.", "It would be 100% higher without four-phonon scattering, the same with one isotope of each element, and the same by relaxation times, which treat every collision as resisting the flow. The rise without four-phonon scattering is more than those collisions' share suggests, partly since it rests on modes with little other scattering, which are sampled coarsely. Tunnelling between modes gives 58% of it, or 0.18 W/(m K), which is left out of the shares of the heat above. In grains of 100 nm, whose walls scatter every phonon, it is 0.31 W/(m K), or 97% as much. That includes 0.18 W/(m K) of tunnelling, which was calculated again with the walls' scattering added to the modes' widths. Of the heat in those grains, tunnelling aside, half is carried below 62 cm⁻¹ and nine tenths below 107, and the lowest three branches carry 25%. With tunnelling, the conductivity within such a grain is 0.32 W/(m K) along a, 0.34 along b and 0.27 along c. Tunnelling isn't calculated again for the mean values without four-phonon scattering and with one isotope of each element, but is held at 0.18 W/(m K).", "By the fitted force constants, the lowest optical mode at Γ is 19 cm⁻¹, moving the atoms mostly along a, with 64% of its kinetic energy on Hg, 22% on Te and 13% on Cu; and the lowest mode of the waves that double the cell, at the zone-boundary point q = (0, 0, 1), is 8 cm⁻¹, moving the atoms mostly along a, with 79% of its kinetic energy on Hg. Under 40 cm⁻¹ the fit can be off by tens of cm⁻¹, and can hide a weak instability. A mode can be low because its atoms are heavy, so these shares needn't show which atom is held most loosely.", "At 600 K its phonons are strongly damped. Heat then also shifts their frequencies, which is left out, and can change the value by a third or more.", "In its harmonic spectrum, by frozen waves, a mode at Γ or on the zone's boundary is too soft, beside the calculation's noise, to be sure of its frequency or that it's real."]}, "run_times": {"this_property": ["Drawing of randomly displaced supercells: 1 s on 4 vCPUs (AMD EPYC).", "r²SCAN single point, 182 runs: from 13 s (24 atoms, 36 k-points) to 79 s (40 atoms, 60 k-points) on 16 vCPUs (AMD EPYC), summing to 74 min.", "phono3py and FourPhonon, phonon Boltzmann transport with three-phonon scattering and randomly sampled four-phonon processes, after a fit of force constants to given forces (8 atoms, 1,620 three-phonon q-points): 9.2 min on 16 vCPUs (AMD EPYC).", "Together these used 22 vCPU-hours."]}}